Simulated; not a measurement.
{"formula": "Rb2Pt3USe6", "space_group": "Fmmm", "property": "orbital make-up of the electronic states", "method": {"name": "r²SCAN+rVV10, with Löwdin's projections of the states", "program": "our DFT code", "known_error": "In our tests on 61 crystals, our DFT code and VASP agreed within 0.05 eV on a centre and 1 point on a share nine times in ten, but another choice of orbitals often changes a share by 10 to 60% of itself, and typically moves a centre by 0.1 eV, or by 0.3 for an early metal's d and 0.7 for a metal's p."}, "notes": ["Our DFT code projects the states on free atoms' orbitals, made orthogonal by Löwdin's method, and our own script averages over energy, so counts and shares are approximate.", "A shell's centre is the mean energy of the middle 80% of its filled states, over all its element's atoms, and its marks are the means around their 10% and 90% points. Its count includes its share of the bonds, so a formally empty shell has one too.", "Energies are from the valence-band top, and states are counted down to −12 eV, or −17 for Rb 4p, U 6d and Se 4p. A shell may have gaps between its marks, so its centre is a mean and needn't be a level. Weight in a distant band can pull a mark far out, and the centre too.", "In reality the 5f states of U are much changed by spin–orbit coupling and by correlation, which are left out, so their figures are only a rough guide.", "The shares of the highest filled and the lowest empty state are means over any states that are degenerate with them. Those within 0.3 eV can differ, since a flatter band nearby can outweigh that state.", "The rest of the states lies in shells that aren't named, such as most elements' outer s, or in no orbital, as between the atoms. Most metals' empty p shells aren't projected on, so their neighbours' counts and shares take in part of that weight.", "The d shell of U is wide enough to take in part of the neighbours' states, so its weight in the filled states can be too high.", "These states are calculated without spin–orbit coupling, which would split Pt 5d, Rb 4p and Se 4p.", "The remaining notes are on the crystal's structure and ground state.", "A partly filled 5f shell has several states in r²SCAN, and a calculation can end in one that is up to 0.1 eV per atom above the lowest, with another gap and another ranking of the magnetic orders.", "The ground state's moments on uranium are the spins alone, without the orbital moments that spin–orbit coupling brings. The real moments on uranium, and their order, may be quite different, or they may vanish.", "r²SCAN puts the filled 5f levels of uranium too high and the empty ones too low, so the real gap may be much wider than r²SCAN's.", "r²SCAN+rVV10 can choose the wrong magnetic order, or give one to a crystal that really has none."], "caution": "The crystal's structure or ground state is in some doubt; see the notes after the results.", "structure": {"cell": {"a": 10.053, "b": 14.818, "c": 17.523}, "sites": [["Rb", "8f", 0.25, 0.25, 0.25], ["Rb", "8h", 0, 0.1755, 0], ["Pt", "8g", 0.3332, 0, 0], ["Pt", "16n", 0.1667, 0, 0.1617], ["U", "8i", 0, 0, 0.3318], ["Se", "16m", 0, 0.1146, 0.1988], ["Se", "32p", 0.1913, 0.1159, 0.4003]], "relaxed_in": "r²SCAN+rVV10", "starting_structure": "a measured one from the Crystallography Open Database"}, "values": {"filled_shells": {"Rb 4p": {"electrons_per_atom": 6.0, "centre_eV": -11.47, "lower_mark_eV": -11.6, "upper_mark_eV": -11.4}, "Pt 5d": {"electrons_per_atom": 8.7, "centre_eV": -3.07, "lower_mark_eV": -5.3, "upper_mark_eV": -1.1}, "U 6d": {"electrons_per_atom": 2.5, "centre_eV": null, "lower_mark_eV": null, "upper_mark_eV": -1.5}, "U 5f": {"electrons_per_atom": 2.9, "centre_eV": -0.76, "lower_mark_eV": -2.7, "upper_mark_eV": -0.2}, "Se 4p": {"electrons_per_atom": 4.5, "centre_eV": -3.29, "lower_mark_eV": -5.6, "upper_mark_eV": -1.1}}, "shares_within_0.3_eV_of_the_valence_band_top_percent": {"U 5f": 79, "Se 4p": 15, "Pt 5d": 3, "the rest": 2}, "shares_within_0.3_eV_of_the_conduction_band_bottom_percent": {"U 5f": 73, "Se 4p": 11, "Pt 5d": 10, "U 6d": 4, "the rest": 2}, "shares_of_the_highest_filled_state_percent": {"U 5f": 77, "Se 4p": 20, "Pt 5d": 2, "the rest": 2}, "shares_of_the_lowest_empty_state_percent": {"U 5f": 71, "Pt 5d": 12, "Se 4p": 11, "U 6d": 4, "the rest": 1}, "other_spins_edge_below_the_valence_band_top_eV": 0.42, "other_spins_edge_above_the_conduction_band_bottom_eV": 0.49, "top_and_bottom_have_opposite_spins": false}, "ground_state": {"method": "r²SCAN+rVV10", "program": "our DFT code", "energy_above_hull_meV_per_atom": 0, "magnetic_order": "ferromagnetic", "kind_of_order_is_decided_in_this_method": false}, "notes_on_the_results": {"notes": ["Part of U 6d lies far down, among the s bands, which pull its lower mark down to −13.4 eV, and can pull its centre too, which comes out at −4.47 eV, so neither is given as a value.", "The highest energy at which Rb 4p holds most of the states is −11.28 eV, and the next band begins 4.75 eV above that.", "The remaining notes are on the crystal's structure and ground state.", "The magnetic order is undecided, since the lowest states are too close to rank with confidence.", "The gap depends on the order: in r²SCAN+rVV10 and on the same k-points, another state, with opposed spins and no net moment, has a gap that is 0.22 eV wider.", "The ground state's band edges weren't searched for again with spin–orbit coupling, so its gap with that may be too wide."]}, "run_times": {"this_property": ["Our DFT code, r²SCAN+rVV10 single point with density of states (24 atoms, 4×4×4 k-mesh, 8×8×8 k-mesh for the density of states, spin-polarised): 4.9 min on 16 vCPUs (AMD EPYC)."]}}